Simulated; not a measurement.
{"formula": "LaIrGe", "space_group": "P6_3/mmc", "property": "relaxed structure and formation energy", "method": {"name": "r²SCAN", "program": "dft", "known_error": "On alloys and other crystals with few anions or none in our tests, it missed measured formation enthalpies by 0.05 eV per atom and volumes by 1.5% on average. Its competing phases and elements may have used any of our builds. Put on one zero, their energies agreed within 0.13 meV per atom in nine of ten, but about one magnetic run in fifty ended in another state."}, "notes": ["A learned potential took the relaxation's first steps, and DFT finished it. No distortion of lower symmetry was looked for, except any that an order of spins or orbitals brings, so the crystal may be unstable against one.", "The values with spin–orbit coupling rest on a further run, with no atom moved. All the others leave it out.", "The hull is built from a list of measured and predicted phases of these elements, in the same method. Most of those were relaxed by a learned potential and then loosely by DFT, which in a few left the potential's cell as it was.", "In our tests the cohesive energies of 22 transition metals missed by 0.4 eV per atom on average, and a compound carries its elements' errors in proportion.", "The states at the Fermi level are averaged over about 0.1 eV.", "The formation energy is relative to double hcp La, fcc Ir and diamond Ge."], "caution": "Some of these results are doubtful; see the notes after them.", "structure": {"cell": {"a": 4.258, "c": 8.607}, "sites": [["La", "2a", 0, 0, 0], ["Ir", "2c", "1/3", "2/3", 0.25], ["Ge", "2d", "1/3", "2/3", 0.75]], "relaxed_in": "r²SCAN", "before_relaxation": {"source": "a calculated one from the Alexandria database", "space_group": "P6_3/mmc", "cell": {"a": 4.31, "c": 8.426}, "sites": [["La", "2a", 0, 0, 0], ["Ir", "2c", "1/3", "2/3", 0.25], ["Ge", "2d", "1/3", "2/3", 0.75]]}}, "values": {"formation_energy_eV_per_atom": -0.911, "energy_above_hull_meV_per_atom": 33, "cohesive_energy_eV_per_atom": 5.89, "band_gap_eV": 0.0, "states_at_fermi_level_per_eV_per_atom": 0.72, "unenhanced_sommerfeld_coefficient_mJ_per_K2_per_mol_of_atoms": 1.7, "density_g_per_cm3": 9.92, "volume_Å3_per_atom": 22.52, "magnetic_order": "none", "formation_energy_with_spin_orbit_eV_per_atom": -0.91, "band_gap_with_spin_orbit_eV": 0.0, "states_at_fermi_level_with_spin_orbit_per_eV_per_atom": 0.81, "dimensions_of_bonding": 3, "is_polar": false, "nearest_neighbours_Å": {"Ir–Ge": 2.46, "La–Ge": 3.27}, "neighbours": {"La": "6 Ge at 3.27 Å and 6 Ir at 3.27 Å", "Ir": "3 Ge at 2.46 Å and 6 La at 3.27 Å", "Ge": "3 Ir at 2.46 Å and 6 La at 3.27 Å"}, "lowest_mixture_of_other_formulas": [{"formula": "La4Ir4Ge3", "space_group": "C2/c", "share_of_atoms": 0.407, "formation_energy_eV_per_atom": -0.927, "structure_is_by_analogy": true}, {"formula": "La3Ir4Ge4", "space_group": "Immm", "share_of_atoms": 0.407, "formation_energy_eV_per_atom": -0.922, "structure_is_by_analogy": true}, {"formula": "La2IrGe2", "space_group": "C2/m", "share_of_atoms": 0.185, "formation_energy_eV_per_atom": -0.95, "structure_is_from": "Alexandria"}], "energy_above_that_mixture_meV_per_atom": 18}, "measured": ["Measured on GeIrLa (tI12 (LaPtSi), I41md): band gap 0 eV (a metal, no gap)."], "notes_on_the_results": {"notes": ["The crystal lies 33 meV per atom above another structure of this formula, one built by analogy with a form of LaIrSi, in space group P2_13. That structure has a formation energy of −0.943 eV per atom and 23.0 Å³ per atom, and is listed with 12 atoms in its primitive cell. On its own mesh of k-points, that structure's gap is zero in r²SCAN.", "Another structure of this formula, one from the Materials Project in space group I4_1md, lies 26 meV per atom below the crystal.", "No lower state came from starting with parallel or opposed spins."]}, "run_times": {"relaxation_and_ground_state": ["The learned potential PET-MAD, first guess at the structure, which DFT may not use (6 atoms): 10 s on 4 vCPUs (AMD EPYC).", "r²SCAN single point, 15 runs: from 11 s (6 atoms, 256 k-points, light settings) to 39 s (12 atoms, 128 k-points, spin-polarised, light settings) on 4 vCPUs, summing to 5.2 min.", "r²SCAN relaxation (6 atoms, 405 k-points, 5 steps): 19 s on 4 vCPUs (Intel Xeon).", "r²SCAN single point with band energies (6 atoms, 405 k-points, bands at 158 k-points): 25 s on 4 vCPUs (Intel Xeon).", "r²SCAN single point with density of states (6 atoms, 196 k-points, 1,568-point k-mesh for the density of states): 21 s on 4 vCPUs (Intel Xeon).", "r²SCAN+SOC single point with density of states (6 atoms, 196 k-points, 1,568-point k-mesh for the density of states): 10 s on 16 vCPUs (AMD EPYC).", "Together these used 29 vCPU-minutes."]}}